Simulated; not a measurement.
{"formula": "Y2C", "space_group": "P6_3/mmc", "property": "a calculation that gave no result", "of": {"calculation": "magnetocrystalline anisotropy", "settings": {"functional": "r2SCAN", "self-consistent": false}}, "method": {"name": "magnetocrystalline anisotropy, for the crystal as relaxed in r²SCAN", "program": "dft"}, "caution": "The crystal's structure or ground state is in some doubt; see the notes after the results.", "structure": {"cell": {"a": 3.593, "c": 12.533}, "sites": [["Y", "4f", "1/3", "2/3", 0.1072], ["C", "2a", 0, 0, 0]], "relaxed_in": "r²SCAN", "starting_structure": "a calculated one from the Alexandria database"}, "ground_state": {"method": "r²SCAN", "program": "dft", "energy_above_hull_meV_per_atom": 34, "magnetic_order": "ferromagnetic", "kind_of_order_is_decided_in_this_method": false}, "notes_on_the_results": {"notes": ["The anisotropy is not settled, since the spins' response to spin–orbit coupling could not be solved.", "The remaining notes are on the crystal's structure and ground state.", "The crystal lies 34 meV per atom above another structure of this formula, a measured one (COD 1531888) in space group R-3m.", "DFT often gives a metal weak moments that the real one lacks, so this one's may not be real."]}, "run_times": {"this_calculation": ["r²SCAN single point with force-theorem magnetic anisotropy, stopped by an error (6 atoms, 363 k-points, spin-polarised): 12 s on 16 vCPUs (AMD EPYC)."]}}